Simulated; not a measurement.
{"title": "The resistivity that dilute Nb adds to Mo", "method": "Plane-wave PAW DFT in our DFT code, at 570 eV with a Fermi–Dirac smearing of 0.1 eV. In a small cell of 64 sites, r²SCAN relaxed each defect from one or more shaken starts with no symmetry, and the lowest end was searched for lower electronic and magnetic states in each functional but LAK, which is run without spin, and only where r²SCAN finds no moment. A moment that gains under 0.01 eV is dropped. That form, and up to two within 0.2 eV of it, were then relaxed with their symmetry held in a large cell of 216 sites at the crystal's own lattice, which chose between them. The resistivity is that of a lone defect in the infinite metal, to all orders in the large cell's self-consistent potential (on 4×4×4 k-points), and is averaged over its equivalent sites and orientations. One at.% is one defect for each 100 of the crystal's atoms. PBEsol, RPBE and LAK take the same structure, scaled to their own volume of the crystal. It's the cold, dilute limit, with no phonons, clusters or Kondo effect, and with no spin–orbit coupling unless that is named.", "our tests": "In our r²SCAN tests on about ten symmetric defects in six good metals, a denser mesh or a smearing of 0.04 eV changed the resistivity by at most 2%, and a cell of half the size by at most 4% (or 5% for one very weak scatterer). On 28 impurities' places, about twice as many fresh starts of the same kinds found nothing lower by more than about 0.01 eV, but other kinds of start often did. The functionals' spread is no bound on the error. Where H, B, C, N, O, F, P, S, Cl or Ar stands for a host atom, it was also searched from farther off that site. That found a lower form or pair at about one site in five, as their records say. Other guests had that search only in a few roomy hosts. About 600 of the searched sites also had a wider search in VASP, which led to a still lower form or pair at about 4% of them, so some of the rest probably have one too.", "lab check": "This method passed its lab check on elemental metals. The main method differed from the measured residual resistivities of 67 solutes and vacancies, in 12 elemental metals, by 30% on average, where our limit for passing is 35%. The 6 vacancies were off by a factor of 1.6 on average (5 too high), and the 12 solutes in cobalt by a factor of 1.6 on average (11 too low). The worst was a magnetic solute, too low by a factor of 4.9 in r²SCAN, but within a quarter in three other functionals. The main method differed from 6 less certain values, among them Ru's only two, by a factor of 2.3 on average. We found no measurement for Rh, Ir or a compound.", "host": {"formula": "Mo", "structure": "bcc", "space group": "Im-3m (229)", "a, b and c in r²SCAN, Å": [3.151, 3.151, 3.151]}, "defects": [{"defect": "Nb on the Mo site", "the added resistivity in the dilute limit, in µΩ·cm per at.%, as a mean over directions": {"r²SCAN": 0.265, "PBEsol": 0.245, "RPBE": 0.252, "LAK": 0.302}, "the methods' range, as % of their mean": 21, "that resistivity from the small cell, in r²SCAN": {"relaxed": 0.261, "with the host's atoms left on their sites": 0.238}, "the relaxed defect, in r²SCAN": {"nearest atoms' distances from it, Å (and those of their sites in the perfect crystal)": ["8 Mo at 2.75 (2.73)", "6 Mo at 3.16 (3.15)"], "largest move of a host atom, Å": 0.02, "swelling of the crystal at a fixed number of sites, Å³, from the stress": 2.1, "Bader charge, e": 0.69}, "search": {"starts": 1}}], "series": ["The resistivity of Nb in place of an atom in conductors for wiring", "The resistivity of foreign atoms on the Mo site of Mo"], "structures, in r²SCAN": {"crystal": {"primitive vectors, Å": [[-1.5755, 1.5755, 1.5755], [1.5755, -1.5755, 1.5755], [1.5755, 1.5755, -1.5755]], "atoms, Å": ["Mo 0 0 0"], "supercell, in primitive vectors": [[6, 0, 0], [0, 6, 0], [0, 0, 6]]}, "Nb on the Mo site": {"place in the crystal, Å": [0.0, 0.0, 0.0], "nearest atoms, from there": ["Nb 0 0 0", "Mo 1.587 1.587 -1.587", "Mo -1.587 -1.587 1.587", "Mo 1.587 -1.587 1.587", "Mo -1.587 1.587 -1.587", "Mo -1.587 1.587 1.587", "Mo 1.587 1.587 1.587", "Mo 1.587 -1.587 -1.587", "Mo -1.587 -1.587 -1.587", "Mo 3.16 0 0", "Mo -3.16 0 0", "Mo 0 3.16 0", "Mo 0 0 3.16", "Mo 0 -3.16 0", "Mo 0 0 -3.16", "Mo 0 -3.155 3.155", "Mo 0 3.155 -3.155", "Mo -3.155 0 3.155", "Mo 3.155 3.155 0", "Mo 3.155 0 3.155", "Mo -3.155 3.155 0", "Mo 0 3.155 3.155", "Mo 0 -3.155 -3.155", "Mo 3.155 0 -3.155", "Mo 3.155 -3.155 0", "Mo -3.155 0 -3.155", "Mo -3.155 -3.155 0"]}}, "run_times": ["r²SCAN relaxation of the perfect crystal in our DFT code (1 atoms): 5 s on 8 vCPUs (AMD EPYC).", "r²SCAN relaxations from several starts, without symmetry, in our DFT code (64 atoms): 946 s on 16 vCPUs (AMD EPYC).", "r²SCAN search for lower electronic states in our DFT code (64 atoms): 833 s on 16 vCPUs (AMD EPYC).", "PBEsol stresses of the perfect crystal, for its volume, in our DFT code (1 atoms): 10 s on 8 vCPUs (AMD EPYC).", "PBEsol search for lower electronic states in our DFT code (64 atoms): 133 s on 16 vCPUs (AMD EPYC).", "RPBE stresses of the perfect crystal, for its volume, in our DFT code (1 atoms): 6 s on 8 vCPUs (AMD EPYC).", "RPBE search for lower electronic states in our DFT code (64 atoms): 386 s on 16 vCPUs (AMD EPYC).", "r²SCAN relaxation in our DFT code (216 atoms): 181 s on 16 vCPUs (AMD EPYC).", "r²SCAN residual resistivity in our DFT code, 3 runs (64 to 216 atoms): 36 to 370 s each on 16 vCPUs (AMD EPYC).", "PBEsol residual resistivity in our DFT code (216 atoms): 313 s on 16 vCPUs (AMD EPYC).", "RPBE residual resistivity in our DFT code (216 atoms): 270 s on 16 vCPUs (AMD EPYC).", "LAK stresses of the perfect crystal, for its volume, in our DFT code (1 atoms): 7 s on 8 vCPUs (AMD EPYC).", "LAK residual resistivity in our DFT code (216 atoms): 312 s on 16 vCPUs (AMD EPYC).", "r²SCAN single point on the perfect supercell in our DFT code, 2 runs (64 to 216 atoms): 11 to 58 s each on 16 vCPUs (AMD EPYC).", "PBEsol single point on the perfect supercell in our DFT code (216 atoms): 51 s on 16 vCPUs (AMD EPYC).", "RPBE single point on the perfect supercell in our DFT code (216 atoms): 58 s on 16 vCPUs (AMD EPYC).", "r²SCAN stresses of the perfect crystal, for its volume, in our DFT code (1 atoms): 6 s on 8 vCPUs (AMD EPYC)."]}